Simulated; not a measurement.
{"formula": "BaGaGe", "space_group": "P6_3/mmc", "property": "vacancy", "of": {"defect": "Ga vacancy", "charge": 0}, "method": {"name": "r²SCAN supercell, relaxed in a fixed cell", "program": "dft", "known_error": "In 25 pure metals the vacancy's energy was 0.3 eV from the measured one on average and up to 1.1 eV off; no alloy or metallic compound was checked, and of magnetic compounds only two oxides, whose O vacancies were 0.3 and 0.9 eV too high."}, "notes": ["It is in a supercell of 84 atoms that repeats every 11.5 Å.", "Its cell was run without spin, so no moment was looked for.", "In the compound the chemical potential of Ga is at most its element's, and wherever it is lower, the vacancy costs less by as much."], "caution": "Some of these results are doubtful; see the notes after them.", "structure": {"cell": {"a": 4.33, "c": 20.593}, "sites": [["Ba", "2a", 0, 0, 0], ["Ba", "2b", 0, 0, 0.25], ["Ga", "4f", "1/3", "2/3", 0.1351], ["Ge", "4f", "1/3", "2/3", 0.6165]], "relaxed_in": "r²SCAN", "starting_structure": "a calculated one from the Materials Project"}, "values": {"formation_energy_with_its_atom_put_in_its_element_eV": 0.86, "the_same_with_no_atom_moved_eV": 1.3, "element_as": "α-Ga (space group Cmce)", "change_of_net_moment_muB": null}, "ground_state": {"method": "r²SCAN", "program": "dft", "energy_above_hull_meV_per_atom": 0, "magnetic_order": "none"}, "notes_on_the_results": {"notes": ["Another defect let the crystal relax to a form that is 3 meV per atom lower, so the crystal may be unstable, though in a metal so small a gain may come from the sampling of k-points.", "Relaxing moves the nearest atoms: 3 Ge by 0.02 Å inwards.", "The vacancy is set against the supercell relaxed without it, which lies 0.03 eV under the undistorted crystal. A learned potential (PET-OMat) gave DFT its first guess, and found no other low minimum by pushing the atoms around this vacancy.", "The remaining notes are on the crystal's structure and ground state.", "An estimate puts this formula's other structure higher. It rests on a stored DFT result in the DFT code's r²SCAN+rVV10, shifted by a fit to the scale of the DFT code's r²SCAN. Only the shift depends on a structure that a learned potential relaxed."]}, "run_times": {"this_property": ["The learned potential PET-OMat, relaxations of a supercell with a vacancy (83 atoms, 1 defect position): 38 s on 16 vCPUs (Intel Xeon).", "r²SCAN relaxation in a fixed cell, 2 runs (18 k-points): 2.0 min (83 atoms, 5 steps) and 2.4 min (84 atoms, 6 steps) on 16 vCPUs (AMD EPYC).", "r²SCAN single point, 2 runs (12 atoms): 17 s (126 k-points) and 33 s (525 k-points) on 4 vCPUs (AMD EPYC).", "r²SCAN single point, 3 runs: from 68 s (83 atoms, 18 k-points) to 3.5 min (84 atoms, 75 k-points) on 16 vCPUs (AMD EPYC), summing to 7.9 min.", "Together these used 3.5 vCPU-hours.", "Its runs, timed or not, include those on the perfect crystal, but not any shared ones behind its element's energy."]}}